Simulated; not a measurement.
{"formula": "C18H18N4O8S2Zn", "space_group": "P-1", "property": "band gap", "method": {"name": "HSE06, without phonons or spin–orbit coupling, but for the values that name the coupling", "program": "dft", "known_error": ""}, "notes": ["HSE06's band edges were sought on its k-mesh, at points where the ground state's bands lie at or near their edges, and where its own levels pointed to a narrower gap. So a place that symmetry doesn't fix is usually taken from those bands, and is only rough.", "Coordinates of k are in the reciprocal axes of the conventional cell."], "values": {"band_gap_eV": 3.52, "gap_type": "indirect", "valence_top_at": "Γ", "conduction_bottom_at": "zone-boundary point k = (0, 0.5, −0.5)", "least_direct_gap_eV": 3.58, "least_direct_gap_at": "near k = (0.28, −0.04, 0.01)", "band_gap_with_spin_orbit_eV": 3.52}, "structure": {"cell": {"a": 6.186, "b": 6.727, "c": 12.505, "alpha": 101.95, "beta": 95.27, "gamma": 106.49}, "sites": [["N", "2i", 0.0419, 0.9272, 0.832], ["N", "2i", 0.1102, 0.3091, 0.5876], ["H", "2i", 0.0818, 0.7089, 0.0845], ["H", "2i", 0.2188, 0.7037, 0.9878], ["H", "2i", 0.254, 0.6255, 0.2353], ["H", "2i", 0.2983, 0.2519, 0.4161], ["H", "2i", 0.2864, 0.3516, -0.0212], ["H", "2i", 0.3054, 0.1486, 0.2139], ["H", "2i", 0.3934, 0.9997, 0.8617], ["H", "2i", 0.4299, 0.9043, 0.6633], ["H", "2i", 0.3978, 0.3542, 0.0983], ["Zn", "1a", 0, 0, 0], ["C", "2i", 0.0565, 0.3605, 0.6907], ["C", "2i", 0.0667, 0.8179, 0.6064], ["C", "2i", 0.0717, 0.7537, 0.4883], ["C", "2i", 0.1421, 0.1945, 0.3569], ["C", "2i", 0.146, 0.1385, 0.2448], ["C", "2i", 0.1704, 0.661, 0.3056], ["C", "2i", 0.2351, 0.4436, 0.7915], ["C", "2i", 0.2438, 0.942, 0.7976], ["C", "2i", 0.2627, 0.8895, 0.6866], ["O", "2i", 0.1615, 0.4603, 0.8841], ["O", "2i", 0.1918, 0.8037, 0.0504], ["O", "2i", 0.3086, 0.2584, 0.0269], ["O", "2i", 0.4404, 0.495, 0.7807], ["S", "2i", 0.3211, 0.7459, 0.4355]], "relaxed_in": "r²SCAN+rVV10", "starting_structure": "a measured one from the Crystallography Open Database"}, "ground_state": {"method": "r²SCAN+rVV10", "program": "dft", "energy_above_hull_meV_per_atom": 196, "band_gap_eV": 2.81, "magnetic_order": "none"}, "notes_on_the_results": {"notes": ["Spin–orbit coupling doesn't change the gap in r²SCAN on this structure, and so is taken not to change HSE06's.", "The remaining notes are on the crystal's structure and ground state.", "Its volume ends 6% smaller than in the measured structure from which it began. The calculation leaves out thermal and zero-point expansion."]}, "run_times": {"this_property": ["HSE06 single point with band energies (51 atoms, 24 k-points, bands at 6 k-points): 62 s on 32 vCPUs (Intel Xeon).", "r²SCAN single point, 2 runs (51 atoms): 15 s (24 k-points) and 34 s (96 k-points) on 16 vCPUs (Intel Xeon).", "r²SCAN single point with band energies, 2 runs (51 atoms, 24 k-points): 18 s (bands at 45 k-points) and 27 s (bands at 91 k-points) on 16 vCPUs.", "r²SCAN+SOC single point with band energies (51 atoms, 24 k-points, with a search for the band edges over many further k-points): 53 s on 16 vCPUs (Intel Xeon).", "Together these used 72 vCPU-minutes.", "Of these, the runs added for a study of the band edges with spin–orbit coupling (methods run: r²SCAN, r²SCAN+SOC) used 39 vCPU-minutes.", "A calculation may also rest on runs that weren't added for it."]}}